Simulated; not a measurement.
{"formula": "Ca16Mg12Ga", "space_group": "Cm", "property": "electric field gradients and quadrupole couplings", "method": {"name": "r²SCAN", "program": "dft", "known_error": "In our tests on 74 crystals, 83 quadrupole couplings of various elements lay typically 10% from the measured ones, and within 25% four times in five, though small ones can be far off."}, "notes": ["The gradients are for atoms at rest. Vzz is the tensor's principal value of largest size. A coupling is the size of eQVzz/h, for the isotope's tabulated quadrupole moment Q (Stone, IAEA, INDC(NDS)-0833, 2021). A site's number counts its element's sites in the structure's order."], "caution": "Some of these results are doubtful; see the notes after them.", "structure": {"cell": {"a": 12.346, "b": 17.06, "c": 10.693, "beta": 123.97}, "sites": [["Ca", "2a", 0, 0, 0], ["Ca", "2a", 0.0172, 0, 0.3537], ["Ca", "2a", 0.2992, 0, 0.0365], ["Ca", "2a", 0.4074, 0, 0.658], ["Ca", "4b", 0.0322, 0.3037, 0.6526], ["Ca", "4b", 0.0538, 0.385, 0.3631], ["Ca", "4b", 0.2077, 0.2057, 0.0222], ["Ca", "4b", 0.3285, 0.3237, 0.3439], ["Ca", "4b", 0.3552, 0.3461, 0.7493], ["Ca", "4b", 0.4446, 0.1483, 0.9326], ["Mg", "2a", 0.6519, 0, 0.1672], ["Mg", "2a", 0.8402, 0, 0.5381], ["Mg", "4b", 0.1044, 0.0945, 0.6967], ["Mg", "4b", 0.1929, 0.1876, 0.5148], ["Mg", "4b", 0.2351, 0.4103, 0.9727], ["Mg", "4b", 0.2591, 0.0951, 0.3156], ["Mg", "4b", 0.5008, 0.3109, 0.1585], ["Ga", "2a", 0.683, 0, 0.6862]], "relaxed_in": "r²SCAN", "starting_structure": "a calculated one from the Alexandria database"}, "values": {"sites": {"Ca1": {"Vzz_1e21_V_per_m2": -1.33, "asymmetry": 0.97, "isotope": "43Ca", "quadrupole_coupling_size_MHz": 1.32, "highest_NQR_line_MHz": 0.253}, "Ca2": {"Vzz_1e21_V_per_m2": 0.29, "asymmetry": 0.93, "isotope": "43Ca", "quadrupole_coupling_size_MHz": 0.288, "highest_NQR_line_MHz": 0.056}, "Ca3": {"Vzz_1e21_V_per_m2": 0.8, "asymmetry": 0.71, "isotope": "43Ca", "quadrupole_coupling_size_MHz": 0.791, "highest_NQR_line_MHz": 0.16}, "Ca4": {"Vzz_1e21_V_per_m2": -0.93, "asymmetry": 0.38, "isotope": "43Ca", "quadrupole_coupling_size_MHz": 0.92, "highest_NQR_line_MHz": 0.194}, "Ca5": {"Vzz_1e21_V_per_m2": -0.45, "asymmetry": 0.94, "isotope": "43Ca", "quadrupole_coupling_size_MHz": 0.446, "highest_NQR_line_MHz": 0.086}, "Ca6": {"Vzz_1e21_V_per_m2": -1.25, "asymmetry": 0.68, "isotope": "43Ca", "quadrupole_coupling_size_MHz": 1.24, "highest_NQR_line_MHz": 0.252}, "Ca7": {"Vzz_1e21_V_per_m2": 0.97, "asymmetry": 0.84, "isotope": "43Ca", "quadrupole_coupling_size_MHz": 0.953, "highest_NQR_line_MHz": 0.189}, "Ca8": {"Vzz_1e21_V_per_m2": -0.4, "asymmetry": 0.53, "isotope": "43Ca", "quadrupole_coupling_size_MHz": 0.391, "highest_NQR_line_MHz": 0.081}, "Ca9": {"Vzz_1e21_V_per_m2": 1.32, "asymmetry": 0.49, "isotope": "43Ca", "quadrupole_coupling_size_MHz": 1.3, "highest_NQR_line_MHz": 0.271}, "Ca10": {"Vzz_1e21_V_per_m2": 0.72, "asymmetry": 0.45, "isotope": "43Ca", "quadrupole_coupling_size_MHz": 0.713, "highest_NQR_line_MHz": 0.15}, "Mg1": {"Vzz_1e21_V_per_m2": -0.38, "asymmetry": 0.33, "isotope": "25Mg", "quadrupole_coupling_size_MHz": 1.82, "highest_NQR_line_MHz": 0.535}, "Mg2": {"Vzz_1e21_V_per_m2": -0.3, "asymmetry": 0.62, "isotope": "25Mg", "quadrupole_coupling_size_MHz": 1.45, "highest_NQR_line_MHz": 0.409}, "Mg3": {"Vzz_1e21_V_per_m2": -0.41, "asymmetry": 0.08, "isotope": "25Mg", "quadrupole_coupling_size_MHz": 1.97, "highest_NQR_line_MHz": 0.59}, "Mg4": {"Vzz_1e21_V_per_m2": 0.42, "asymmetry": 0.85, "isotope": "25Mg", "quadrupole_coupling_size_MHz": 2.02, "highest_NQR_line_MHz": 0.547}, "Mg5": {"Vzz_1e21_V_per_m2": -0.18, "asymmetry": 0.98, "isotope": "25Mg", "quadrupole_coupling_size_MHz": 0.875, "highest_NQR_line_MHz": 0.232}, "Mg6": {"Vzz_1e21_V_per_m2": 0.57, "asymmetry": 0.18, "isotope": "25Mg", "quadrupole_coupling_size_MHz": 2.72, "highest_NQR_line_MHz": 0.812}, "Mg7": {"Vzz_1e21_V_per_m2": -0.15, "asymmetry": 0.53, "isotope": "25Mg", "quadrupole_coupling_size_MHz": 0.736, "highest_NQR_line_MHz": 0.211}, "Ga": {"Vzz_1e21_V_per_m2": 2.9, "asymmetry": 0.35, "Vzz_axis": "along c", "isotope": "69Ga", "quadrupole_coupling_size_MHz": 12.0, "highest_NQR_line_MHz": 6.12}}}, "ground_state": {"method": "r²SCAN", "program": "dft", "energy_above_hull_meV_per_atom": 70, "magnetic_order": "none"}, "notes_on_the_results": {"notes": ["At Ga, a coarser mesh of k-points changes the gradient by 7%.", "By Löwdin's projections, Ga's p orbital along the axis of Vzz holds 1.05 electrons, and the two across it 1.10 each on average. These counts move charge from anions to cations, so they compare only between sites with like neighbours, and to about 0.03 electron. In our tests an imbalance of under 0.2 electron followed the gradient poorly.", "At Ca1, Ca2, Ca3, Ca4, Ca5, Ca6, Ca7, Ca8, Ca9, Ca10, Mg1, Mg2, Mg3, Mg4, Mg5, Mg6 and Mg7, a coarser mesh of k-points may change the gradient by up to a quarter, or by 0.04 × 10²¹ V/m² where it is small.", "Where the asymmetry is near 1, Vzz's sign and axis say little."]}, "run_times": {"this_property": ["r²SCAN single point with electric field gradients, 2 runs (29 atoms): 21 s (60 k-points) and 33 s (105 k-points) on 16 vCPUs (AMD EPYC).", "r²SCAN single point (29 atoms, 96 k-points): 3.1 min on 16 vCPUs (Intel Xeon).", "Together these used 65 vCPU-minutes."]}}